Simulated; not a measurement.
{"material": "amorphous SiO₂/largely crystalline HfO₂ with an oxide layer of 50% La and 50% Mg", "family": "dipole layers between amorphous silica and largely crystalline hafnia", "design": {"dopant": "La", "codopant": "Mg", "share": 50}, "added_cations_1e14_per_cm2": {"La": 3.63, "Mg": 3.63}, "method": "Learned potentials made this structure. NEP89 quenched the two films, and PET-MAD relaxed them, and then, with every mass set to 25 u, melted the middle of the stack at 5000 K, held it at 3200 K for 4.5 ps, cooled it to 1400 K in 9 ps and then to 100 K, and relaxed it. r²SCAN at 500 eV (PAW, Γ point, dipole correction) then relaxed it for up to 12 steps, towards 0.12 eV/Å. Atoms tagged 0 stayed where the potentials put them, and those tagged 2 moved as one body. The undoped stacks' and crystalline oxides' values were calculated beforehand in the DFT code, with the same PAW files. A threshold shift is the vacuum step of a blank, which is the same stack with a layer of HfO₂, less this stack's.", "check_against_measurements": "This method missed its check: for six elements, differences between mean shifts were 0.32 V off, where 0.25 was allowed and predicting no change gives 0.44. That supports a large change's direction, and not its size. The other quantities are unchecked.", "limits": "There is no silicon channel, gate metal or fixed charge, and the layer was put at the interface by hand. The potentials have no explicit long-range electrostatics. PET-MAD's energies favour large dipoles more than r²SCAN's do, so it probably exaggerates differences between layers. The slab's free faces can set its gap. The melt's height is fixed by an assumed volume for each oxide, which the added thickness mostly repeats.", "note": "This is one small glass. Its step scatters from glass to glass by 0.6 to 1.2 V, depending on the layer, so only the mean of many is a prediction. A state's shares are as the DFT code divides it among the atoms, and another division would give other shares.", "zero_of_the_shifts": "The blank only adds HfO₂ to HfO₂, which should shift nothing, yet its vacuum step lies 0.26 ± 0.05 V from that of the stack with no layer, for an unknown cause. So the zero of these shifts is unsure by about that much, and those from the blank were mostly more negative than the measured ones.", "threshold_shift_of_all_cells_V": {"mean": -0.512, "standard_error": 0.077, "cells": 128, "mean_from_the_stack_with_no_layer": -0.247}, "r2SCAN": {"vacuum_step_hafnia_less_silica_eV": -1.032, "slab_gap_eV": 4.152, "highest_filled_state_shares": {"Si": 0.0, "O": 0.93, "Hf": 0.05, "La": 0.01, "Mg": 0.0}, "lowest_empty_state_shares": {"Si": 0.01, "O": 0.45, "Hf": 0.53, "La": 0.01, "Mg": 0.0}, "threshold_shift_V": -0.34, "largest_force_left_eV_per_angstrom": 0.041, "dopants": {"La": {"effective_coordination_number": 5.67, "oxygen_bond_angstrom": 2.445, "share_of_its_oxygens_on_Si": 0.48, "share_of_its_oxygens_on_Hf": 0.57}, "Mg": {"effective_coordination_number": 3.81, "oxygen_bond_angstrom": 1.999, "share_of_its_oxygens_on_Si": 0.93, "share_of_its_oxygens_on_Hf": 0.2}}, "Si_O_Si_bridges": 38, "oxygens_on_one_Si": 19, "O_O_bonds": 0}, "structure_from_the_learned_potentials": {"cell_angstrom": [10.5, 10.5, 29.0], "elements": "Si Si Si O Si O Si O O O O Si Si Si Si O O Si O Si Si O O Si O Si O O Si O O Si O Si O Si Si O Si Si Si O O O O O O O O Si O O O O Si O O O O O O O O O O O O O O O O O O Hf Hf O O O O O O O O O Hf O O O O O O O O Hf O O O Hf O Hf O O Hf O Hf Hf Hf O O O Hf O O Hf Hf O O Hf O O Hf Hf O O O Hf Hf O O Hf Hf O Hf O O O O Hf Hf O O Hf O O O La O La Mg O O La O La O Mg Mg O O O O Mg", "tags": "101111000111011101011101101001101000010001110000010101001001000001010111211112112111222122212111221211221122222222112222112121111211212112121221111111111111111111", "positions_angstrom": [[4.456, 6.132, 10.73], [4.583, 10.281, 6.313], [4.474, 6.533, 13.831], [9.703, 10.071, 12.096], [1.118, 10.469, 15.507], [8.262, 4.01, 10.322], [7.96, 3.932, 8.698], [3.571, 0.845, 5.555], [2.392, 4.998, 7.817], [1.856, 0.658, 12.311], [5.734, 6.726, 9.903], [8.46, 3.997, 16.136], [2.43, 1.911, 6.072], [3.344, 0.632, 11.6], [4.922, 2.97, 10.669], [2.935, 0.606, 9.979], [4.439, 0.126, 7.916], [1.08, 2.108, 12.268], [9.932, 1.533, 7.571], [7.691, 3.286, 11.688], [8.512, 0.51, 11.513], [4.048, 9.866, 12.224], [4.771, 2.489, 9.093], [9.813, 8.421, 12.342], [4.643, 4.524, 10.873], [3.667, 1.329, 8.717], [3.143, 6.434, 9.891], [2.744, 3.464, 5.644], [8.448, 7.494, 6.87], [8.92, 5.183, 15.122], [3.944, 2.14, 11.693], [3.612, 7.319, 6.6], [4.291, 6.782, 12.192], [7.721, 10.218, 6.131], [0.664, 5.128, 5.951], [2.115, 6.365, 8.648], [6.062, 6.389, 8.338], [7.121, 10.298, 11.697], [2.249, 4.91, 6.192], [8.604, 1.15, 8.425], [9.87, 1.815, 5.967], [0.678, 2.32, 10.785], [3.512, 7.711, 14.453], [1.153, 2.975, 13.541], [9.361, 3.34, 5.63], [0.924, 1.578, 5.502], [7.606, 2.42, 8.24], [9.434, 7.773, 8.147], [8.337, 8.736, 5.829], [10.364, 7.908, 9.46], [4.711, 6.505, 7.478], [6.375, 2.526, 11.125], [7.852, 10.403, 7.744], [1.167, 9.019, 16.286], [9.651, 4.77, 6.373], [9.295, 4.494, 7.946], [0.695, 6.503, 9.338], [6.132, 10.405, 5.786], [3.072, 6.178, 5.544], [7.245, 4.243, 12.918], [4.128, 8.732, 6.014], [7.008, 7.414, 7.563], [8.808, 6.131, 6.039], [6.715, 4.896, 8.328], [2.352, 7.602, 7.609], [8.668, 7.776, 13.329], [8.712, 0.802, 5.388], [9.559, 7.746, 10.879], [2.51, 1.845, 7.699], [9.04, 0.768, 9.922], [6.059, 6.827, 14.066], [2.542, 10.258, 14.737], [8.709, 1.744, 23.539], [3.846, 6.927, 19.305], [8.554, 10.221, 19.386], [8.202, 8.618, 16.122], [6.91, 0.416, 14.91], [8.678, 3.495, 21.584], [9.354, 4.098, 17.565], [2.318, 5.462, 19.301], [1.024, 8.73, 23.612], [4.399, 8.782, 19.938], [1.276, 5.488, 16.158], [9.834, 8.788, 19.986], [4.833, 5.232, 22.068], [8.712, 8.737, 23.548], [8.676, 10.484, 21.592], [3.88, 10.495, 17.532], [5.953, 3.486, 21.772], [3.463, 1.737, 23.551], [8.682, 6.994, 21.583], [4.563, 1.768, 19.859], [0.708, 6.989, 21.783], [3.171, 3.468, 19.446], [4.273, 3.649, 17.724], [10.016, 5.178, 19.937], [3.464, 8.728, 23.539], [7.422, 6.986, 23.165], [2.076, 1.816, 19.884], [10.089, 5.241, 22.07], [10.159, 10.493, 14.805], [5.289, 8.996, 15.942], [7.417, 3.49, 23.165], [3.43, 6.966, 21.591], [8.895, 6.986, 19.485], [3.36, 0.094, 19.511], [10.089, 8.736, 22.082], [3.423, 10.489, 21.594], [3.424, 3.477, 21.585], [3.462, 5.224, 23.545], [10.089, 1.738, 22.077], [1.022, 1.738, 23.607], [1.019, 5.238, 23.603], [7.42, 10.488, 23.173], [6.634, 8.509, 17.274], [6.802, 4.307, 16.279], [0.701, 3.488, 21.786], [2.174, 10.484, 23.182], [6.273, 8.734, 23.596], [0.702, 10.485, 21.799], [8.593, 3.619, 19.461], [5.954, 4.766, 18.179], [6.268, 5.237, 23.594], [5.537, 6.777, 17.939], [8.709, 5.245, 23.535], [0.751, 5.249, 18.02], [8.56, 0.363, 15.945], [4.57, 2.509, 15.12], [6.932, 2.979, 18.671], [2.172, 6.98, 23.175], [3.304, 8.902, 16.313], [9.948, 6.84, 17.819], [4.832, 1.738, 22.074], [1.578, 10.148, 18.848], [6.27, 1.743, 23.598], [9.609, 1.758, 19.807], [7.485, 8.416, 19.171], [4.84, 8.732, 22.072], [0.751, 1.348, 18.395], [5.948, 10.487, 21.788], [2.962, 7.577, 17.706], [2.173, 3.484, 23.173], [5.954, 6.982, 21.774], [4.759, 5.092, 19.903], [4.136, 5.041, 14.297], [6.201, 9.287, 13.529], [1.514, 3.338, 18.033], [2.516, 3.485, 15.468], [0.724, 0.584, 9.833], [7.107, 10.48, 17.795], [7.539, 5.43, 19.308], [5.502, 1.572, 16.905], [1.282, 1.325, 16.396], [10.25, 7.33, 15.445], [8.532, 2.4, 15.855], [2.5, 8.955, 13.215], [5.745, 3.896, 14.442], [0.689, 9.258, 9.472], [9.613, 0.199, 17.775], [8.644, 2.029, 12.155], [0.724, 8.151, 13.089], [7.797, 6.008, 13.655]]}, "structure_after_r2SCAN": {"cell_angstrom": [10.5, 10.5, 29.0], "elements": "Si Si Si O Si O Si O O O O Si Si Si Si O O Si O Si Si O O Si O Si O O Si O O Si O Si O Si Si O Si Si Si O O O O O O O O Si O O O O Si O O O O O O O O O O O O O O O O O O Hf Hf O O O O O O O O O Hf O O O O O O O O Hf O O O Hf O Hf O O Hf O Hf Hf Hf O O O Hf O O Hf Hf O O Hf O O Hf Hf O O O Hf Hf O O Hf Hf O Hf O O O O Hf Hf O O Hf O O O La O La Mg O O La O La O Mg Mg O O O O Mg", "tags": "101111000111011101011101101001101000010001110000010101001001000001010111211112112111222122212111221211221122222222112222112121111211212112121221111111111111111111", "positions_angstrom": [[4.464, 6.158, 10.712], [4.583, 10.281, 6.313], [4.648, 6.626, 13.77], [9.798, 10.14, 12.036], [1.377, 10.592, 15.339], [8.306, 4.037, 10.297], [7.96, 3.932, 8.698], [3.571, 0.845, 5.555], [2.392, 4.998, 7.817], [1.88, 0.809, 12.288], [5.741, 6.752, 9.891], [8.76, 4.124, 15.99], [2.43, 1.911, 6.072], [3.355, 0.69, 11.584], [4.954, 3.005, 10.652], [2.921, 0.633, 9.973], [4.439, 0.126, 7.916], [1.186, 2.294, 12.165], [9.932, 1.533, 7.571], [7.752, 3.332, 11.665], [8.588, 0.565, 11.486], [4.094, 9.91, 12.124], [4.771, 2.489, 9.093], [9.934, 8.504, 12.279], [4.668, 4.557, 10.855], [3.667, 1.329, 8.717], [3.14, 6.442, 9.888], [2.744, 3.464, 5.644], [8.448, 7.494, 6.87], [9.194, 5.301, 14.96], [3.975, 2.186, 11.668], [3.612, 7.319, 6.6], [4.301, 6.84, 12.158], [7.721, 10.218, 6.131], [0.664, 5.128, 5.951], [2.115, 6.365, 8.648], [6.062, 6.389, 8.338], [7.199, 10.351, 11.618], [2.249, 4.91, 6.192], [8.604, 1.15, 8.425], [9.87, 1.815, 5.967], [0.732, 2.428, 10.687], [3.722, 7.806, 14.426], [1.333, 3.218, 13.392], [9.361, 3.34, 5.63], [0.924, 1.578, 5.502], [7.606, 2.42, 8.24], [9.434, 7.773, 8.147], [8.337, 8.736, 5.829], [10.391, 7.941, 9.432], [4.711, 6.505, 7.478], [6.41, 2.593, 11.132], [7.852, 10.403, 7.744], [1.414, 9.164, 16.152], [9.651, 4.77, 6.373], [9.295, 4.494, 7.946], [0.695, 6.516, 9.329], [6.132, 10.405, 5.786], [3.072, 6.178, 5.544], [7.376, 4.333, 12.874], [4.128, 8.732, 6.014], [7.008, 7.414, 7.563], [8.808, 6.131, 6.039], [6.715, 4.896, 8.328], [2.352, 7.602, 7.609], [8.835, 7.886, 13.314], [8.712, 0.802, 5.388], [9.596, 7.799, 10.852], [2.51, 1.845, 7.699], [9.098, 0.812, 9.904], [6.234, 6.939, 13.904], [2.796, 10.344, 14.574], [9.08, 1.937, 23.374], [4.182, 7.111, 19.163], [8.896, 10.398, 19.24], [8.476, 8.752, 16.045], [7.188, 0.523, 14.798], [9.05, 3.688, 21.419], [9.68, 4.244, 17.396], [2.667, 5.619, 19.164], [1.395, 8.923, 23.447], [4.762, 8.97, 19.768], [1.576, 5.645, 16.004], [10.187, 8.978, 19.819], [5.204, 5.425, 21.904], [9.083, 8.93, 23.383], [9.047, 10.677, 21.427], [4.204, 10.685, 17.383], [6.324, 3.679, 21.607], [3.834, 1.93, 23.386], [9.053, 7.188, 21.418], [4.923, 1.946, 19.688], [1.08, 7.182, 21.618], [3.513, 3.652, 19.29], [4.619, 3.842, 17.584], [10.376, 5.364, 19.775], [3.836, 8.921, 23.374], [7.794, 7.179, 23.0], [2.427, 1.992, 19.714], [10.46, 5.434, 21.905], [10.42, 10.637, 14.642], [5.542, 9.111, 15.837], [7.788, 3.683, 23.0], [3.801, 7.159, 21.426], [9.245, 7.175, 19.324], [3.699, 0.284, 19.359], [10.46, 8.928, 21.916], [3.794, 10.682, 21.429], [3.795, 3.67, 21.42], [3.834, 5.416, 23.38], [10.46, 1.931, 21.912], [1.393, 1.932, 23.442], [1.39, 5.431, 23.438], [7.791, 10.681, 23.008], [6.911, 8.702, 17.179], [7.103, 4.441, 16.149], [1.072, 3.681, 21.621], [2.545, 10.677, 23.017], [6.644, 8.926, 23.431], [1.073, 10.678, 21.634], [8.945, 3.801, 19.303], [6.295, 4.956, 18.05], [6.639, 5.43, 23.429], [5.85, 6.952, 17.808], [9.08, 5.438, 23.37], [1.104, 5.425, 17.873], [8.844, 0.492, 15.81], [4.827, 2.603, 15.008], [7.277, 3.169, 18.549], [2.543, 7.173, 23.01], [3.554, 9.085, 16.222], [10.283, 6.989, 17.661], [5.203, 1.93, 21.909], [1.919, 10.325, 18.677], [6.641, 1.936, 23.433], [9.979, 1.945, 19.652], [7.828, 8.593, 19.042], [5.212, 8.925, 21.907], [1.084, 1.52, 18.228], [6.319, 10.68, 21.623], [3.239, 7.75, 17.605], [2.544, 3.677, 23.008], [6.326, 7.175, 21.609], [5.112, 5.276, 19.758], [4.355, 5.139, 14.256], [6.298, 9.42, 13.483], [1.853, 3.507, 17.853], [2.759, 3.601, 15.33], [0.741, 0.62, 9.834], [7.423, 10.659, 17.674], [7.897, 5.62, 19.142], [5.839, 1.781, 16.816], [1.57, 1.456, 16.215], [10.501, 7.434, 15.308], [8.82, 2.531, 15.708], [2.68, 8.911, 13.13], [5.972, 4.011, 14.359], [0.718, 9.288, 9.422], [9.931, 0.39, 17.625], [8.701, 2.078, 12.13], [0.881, 8.224, 12.953], [7.985, 6.115, 13.558]]}, "run_times": ["melt and quench of 2 cells with the learned potential PET-MAD, 64 runs (162 atoms): 2,331 to 4,431 s each on 4 vCPUs (AMD EPYC, Intel Xeon).", "r²SCAN relaxation, 128 runs (162 atoms): 132 to 919 s each on 16 vCPUs (AMD EPYC, Intel Xeon).", "HSE06 single point, 4 runs (162 atoms): 407 to 680 s each on 16 vCPUs (AMD EPYC, Intel Xeon)."]}